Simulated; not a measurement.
{"material": "amorphous SiO₂/largely crystalline HfO₂ with an oxide layer of 50% Sn and 50% Te", "family": "dipole layers between amorphous silica and largely crystalline hafnia", "design": {"dopant": "Sn", "codopant": "Te", "share": 50}, "added_cations_1e14_per_cm2": {"Sn": 3.63, "Te": 3.63}, "method": "Learned potentials made this structure. NEP89 quenched the two films, and PET-MAD relaxed them, and then, with every mass set to 25 u, melted the middle of the stack at 5000 K, held it at 3200 K for 4.5 ps, cooled it to 1400 K in 9 ps and then to 100 K, and relaxed it. r²SCAN at 500 eV (PAW, Γ point, dipole correction) then relaxed it for up to 12 steps, towards 0.12 eV/Å. Atoms tagged 0 stayed where the potentials put them, and those tagged 2 moved as one body. The undoped stacks' and crystalline oxides' values were calculated beforehand in the DFT code, with the same PAW files. A threshold shift is the vacuum step of a blank, which is the same stack with a layer of HfO₂, less this stack's.", "check_against_measurements": "This method missed its check: for six elements, differences between mean shifts were 0.32 V off, where 0.25 was allowed and predicting no change gives 0.44. That supports a large change's direction, and not its size. The other quantities are unchecked. No measured shift was compared for Sn. No measured shift was compared for Te.", "limits": "There is no silicon channel, gate metal or fixed charge, and the layer was put at the interface by hand. The potentials have no explicit long-range electrostatics. PET-MAD's energies favour large dipoles more than r²SCAN's do, so it probably exaggerates differences between layers. The slab's free faces can set its gap. The melt's height is fixed by an assumed volume for each oxide, which the added thickness mostly repeats.", "note": "This is one small glass. Its step scatters from glass to glass by 0.6 to 1.2 V, depending on the layer, so only the mean of many is a prediction. A state's shares are as the DFT code divides it among the atoms, and another division would give other shares.", "zero_of_the_shifts": "The blank only adds HfO₂ to HfO₂, which should shift nothing, yet its vacuum step lies 0.26 ± 0.05 V from that of the stack with no layer, for an unknown cause. So the zero of these shifts is unsure by about that much, and those from the blank were mostly more negative than the measured ones.", "threshold_shift_of_all_cells_V": {"mean": -0.39, "standard_error": 0.078, "cells": 126, "mean_from_the_stack_with_no_layer": -0.134}, "r2SCAN": {"vacuum_step_hafnia_less_silica_eV": -0.593, "slab_gap_eV": 2.787, "highest_filled_state_shares": {"O": 0.95, "Si": 0.0, "Hf": 0.05, "Sn": 0.0, "Te": 0.0}, "lowest_empty_state_shares": {"O": 0.59, "Si": 0.02, "Hf": 0.03, "Sn": 0.35, "Te": 0.01}, "threshold_shift_V": -0.702, "largest_force_left_eV_per_angstrom": 0.102, "dopants": {"Sn": {"effective_coordination_number": 5.05, "oxygen_bond_angstrom": 2.034, "share_of_its_oxygens_on_Si": 0.18, "share_of_its_oxygens_on_Hf": 0.47}, "Te": {"effective_coordination_number": 2.96, "oxygen_bond_angstrom": 1.878, "share_of_its_oxygens_on_Si": 0.08, "share_of_its_oxygens_on_Hf": 0.5}}, "Si_O_Si_bridges": 46, "oxygens_on_one_Si": 4, "O_O_bonds": 0}, "structure_from_the_learned_potentials": {"cell_angstrom": [10.5, 10.5, 30.0], "elements": "O O Si O O O O Si O O O Si O O O Si O Si Si O O O O O O O Si O Si Si O O O Si O O Si O Si O Si O O O O Si O O Si O Si O O O O Si O O Si O O Si Si O O Si Si O Si Si O O O O Hf O O O O O O O O O Hf Hf O Hf Hf O O Hf O Hf O O O Hf O Hf Hf O O O O O O Hf Hf O O O Hf Hf O O Hf O Hf O O Hf O O O Hf O O O O Hf Hf O Hf O O O Hf O O O O Hf Hf Sn Sn Sn Te O O Te O O Te O Te O O O O O O O O Sn O O O", "tags": "100010011000011001001011001001101010111110011001111100111000010011110011221211122212221211122112112121212221221112121211222212211112221121112121111111111111111111111111", "positions_angstrom": [[6.385, 9.003, 10.164], [10.329, 9.98, 5.709], [3.38, 1.358, 6.412], [6.757, 5.049, 8.606], [0.691, 9.513, 10.272], [6.169, 8.656, 5.909], [4.841, 9.188, 8.091], [3.372, 8.401, 11.558], [4.018, 5.47, 13.28], [3.032, 5.545, 5.484], [8.821, 7.913, 5.785], [7.364, 7.682, 6.452], [7.902, 3.769, 6.637], [8.322, 7.414, 10.748], [3.438, 1.899, 10.724], [0.332, 0.782, 6.528], [10.494, 8.426, 7.818], [4.302, 2.033, 9.361], [10.331, 9.633, 8.907], [9.469, 2.91, 8.633], [9.23, 4.261, 10.883], [4.723, 3.605, 9.233], [5.464, 5.55, 10.956], [5.453, 0.878, 9.538], [10.488, 4.592, 6.929], [1.016, 7.548, 5.518], [10.267, 3.526, 9.896], [3.54, 8.05, 6.146], [9.413, 3.357, 7.073], [4.4, 6.308, 11.939], [8.302, 9.298, 19.028], [0.295, 0.471, 8.131], [0.565, 2.394, 10.731], [10.304, 8.426, 6.187], [4.725, 7.882, 12.372], [1.853, 0.997, 6.092], [0.644, 9.532, 11.899], [7.614, 7.99, 13.331], [3.758, 1.913, 12.313], [8.15, 6.867, 16.406], [0.745, 2.132, 12.32], [9.912, 2.078, 6.205], [6.963, 6.157, 6.149], [6.773, 3.252, 10.669], [0.848, 4.63, 9.399], [3.625, 4.202, 6.25], [1.872, 6.428, 7.65], [2.116, 9.016, 12.37], [7.754, 8.402, 9.563], [3.798, 9.451, 10.415], [5.958, 4.423, 9.877], [7.078, 1.277, 12.607], [3.558, 1.579, 8.019], [3.666, 2.724, 5.561], [5.027, 2.96, 12.592], [5.123, 9.782, 9.548], [4.28, 0.543, 12.974], [4.324, 0.111, 5.945], [2.386, 6.914, 6.166], [5.187, 4.408, 6.618], [7.48, 7.823, 8.052], [8.766, 7.46, 12.351], [4.714, 9.126, 6.49], [2.556, 3.998, 7.474], [10.046, 8.482, 12.444], [9.123, 4.344, 12.49], [6.632, 2.786, 12.214], [0.397, 0.541, 12.521], [6.7, 4.818, 6.995], [1.29, 4.928, 7.886], [7.647, 3.812, 13.005], [8.781, 9.647, 9.369], [6.43, 5.66, 24.452], [1.18, 8.414, 22.691], [9.985, 3.026, 18.274], [1.172, 5.686, 22.5], [9.63, 4.774, 17.248], [1.52, 6.013, 16.437], [6.402, 1.767, 20.403], [4.684, 8.416, 22.679], [4.682, 0.44, 22.494], [6.43, 0.41, 24.447], [4.683, 7.524, 20.083], [2.928, 5.661, 24.445], [9.933, 9.534, 22.988], [8.178, 1.696, 24.084], [1.307, 7.587, 20.251], [8.179, 6.945, 24.081], [1.274, 0.682, 20.376], [9.981, 1.655, 19.901], [2.943, 1.732, 20.247], [4.68, 1.698, 24.078], [4.679, 3.164, 22.689], [4.612, 0.694, 20.315], [6.298, 4.459, 20.789], [9.93, 8.098, 24.516], [6.266, 8.894, 17.168], [8.188, 0.502, 20.249], [6.428, 8.101, 24.503], [4.589, 5.531, 20.294], [4.68, 6.95, 24.073], [6.465, 9.722, 20.784], [6.428, 2.851, 24.512], [5.039, 1.479, 18.157], [1.176, 3.161, 22.688], [9.927, 5.656, 24.452], [8.186, 8.41, 22.691], [10.19, 8.477, 19.225], [9.925, 4.28, 22.981], [9.926, 2.849, 24.509], [6.323, 6.097, 14.697], [10.021, 4.424, 20.916], [8.221, 5.343, 20.324], [2.926, 4.282, 22.981], [9.937, 9.781, 20.878], [2.933, 8.1, 24.502], [2.938, 8.343, 19.316], [9.933, 0.408, 24.46], [6.275, 3.035, 18.749], [6.953, 6.576, 19.372], [2.927, 2.85, 24.508], [2.933, 9.533, 22.977], [8.185, 0.435, 22.503], [4.681, 5.685, 22.496], [9.677, 6.584, 19.647], [1.178, 1.697, 24.08], [2.934, 0.409, 24.445], [2.877, 6.222, 18.964], [6.003, 1.163, 15.693], [7.746, 1.308, 18.293], [4.735, 10.365, 16.915], [6.43, 4.282, 22.983], [8.176, 3.157, 22.688], [1.177, 6.947, 24.08], [1.073, 1.721, 17.711], [7.903, 9.982, 15.001], [8.177, 5.685, 22.499], [1.12, 5.566, 20.309], [4.557, 9.7, 18.864], [3.009, 9.736, 20.909], [1.175, 0.438, 22.499], [3.067, 8.443, 17.2], [6.436, 9.533, 22.978], [6.385, 8.426, 19.163], [6.952, 8.04, 15.288], [6.044, 0.16, 13.873], [2.814, 4.799, 17.553], [8.288, 4.985, 15.985], [8.19, 3.722, 19.143], [9.339, 2.283, 16.348], [1.597, 7.84, 16.115], [6.803, 4.061, 16.823], [5.274, 9.151, 14.88], [1.692, 1.782, 15.957], [3.028, 0.465, 16.038], [4.975, 4.817, 14.88], [4.129, 5.739, 16.243], [2.822, 3.297, 16.172], [4.59, 4.237, 18.668], [10.264, 3.261, 13.052], [2.892, 4.673, 20.947], [3.073, 6.825, 11.083], [1.174, 4.195, 18.703], [1.338, 9.783, 18.984], [7.934, 0.936, 16.367], [9.254, 5.931, 12.838], [0.147, 8.279, 17.223], [2.278, 2.359, 12.904]]}, "structure_after_r2SCAN": {"cell_angstrom": [10.5, 10.5, 30.0], "elements": "O O Si O O O O Si O O O Si O O O Si O Si Si O O O O O O O Si O Si Si O O O Si O O Si O Si O Si O O O O Si O O Si O Si O O O O Si O O Si O O Si Si O O Si Si O Si Si O O O O Hf O O O O O O O O O Hf Hf O Hf Hf O O Hf O Hf O O O Hf O Hf Hf O O O O O O Hf Hf O O O Hf Hf O O Hf O Hf O O Hf O O O Hf O O O O Hf Hf O Hf O O O Hf O O O O Hf Hf Sn Sn Sn Te O O Te O O Te O Te O O O O O O O O Sn O O O", "tags": "100010011000011001001011001001101010111110011001111100111000010011110011221211122212221211122112112121212221221112121211222212211112221121112121111111111111111111111111", "positions_angstrom": [[6.393, 9.007, 10.165], [10.329, 9.98, 5.709], [3.38, 1.358, 6.412], [6.757, 5.049, 8.606], [0.694, 9.5, 10.263], [6.169, 8.656, 5.909], [4.841, 9.188, 8.091], [3.36, 8.386, 11.525], [3.942, 5.411, 13.193], [3.032, 5.545, 5.484], [8.821, 7.913, 5.785], [7.364, 7.682, 6.452], [7.902, 3.769, 6.637], [8.356, 7.398, 10.692], [3.406, 1.908, 10.68], [0.332, 0.782, 6.528], [10.494, 8.426, 7.818], [4.307, 2.035, 9.35], [10.331, 9.633, 8.907], [9.469, 2.91, 8.633], [9.247, 4.261, 10.866], [4.723, 3.605, 9.233], [5.456, 5.552, 10.931], [5.456, 0.881, 9.537], [10.488, 4.592, 6.929], [1.016, 7.548, 5.518], [10.28, 3.52, 9.888], [3.54, 8.05, 6.146], [9.413, 3.357, 7.073], [4.354, 6.284, 11.892], [8.236, 9.241, 18.789], [0.295, 0.471, 8.131], [0.568, 2.376, 10.71], [10.304, 8.426, 6.187], [4.696, 7.846, 12.34], [1.853, 0.997, 6.092], [0.646, 9.521, 11.889], [7.593, 7.992, 13.223], [3.763, 1.904, 12.257], [8.064, 6.841, 16.264], [0.756, 2.121, 12.297], [9.912, 2.078, 6.205], [6.963, 6.157, 6.149], [6.806, 3.259, 10.612], [0.86, 4.626, 9.397], [3.625, 4.202, 6.25], [1.872, 6.428, 7.65], [2.116, 9.002, 12.356], [7.761, 8.411, 9.552], [3.8, 9.454, 10.405], [5.956, 4.427, 9.867], [7.103, 1.242, 12.469], [3.558, 1.579, 8.019], [3.666, 2.724, 5.561], [5.053, 2.932, 12.517], [5.129, 9.783, 9.548], [4.289, 0.517, 12.861], [4.324, 0.111, 5.945], [2.386, 6.914, 6.166], [5.187, 4.408, 6.618], [7.48, 7.823, 8.052], [8.774, 7.446, 12.296], [4.714, 9.126, 6.49], [2.556, 3.998, 7.474], [10.052, 8.466, 12.428], [9.136, 4.331, 12.47], [6.656, 2.76, 12.142], [0.4, 0.531, 12.507], [6.7, 4.818, 6.995], [1.29, 4.928, 7.886], [7.665, 3.768, 12.959], [8.778, 9.664, 9.356], [6.365, 5.606, 24.21], [1.115, 8.36, 22.449], [9.971, 3.04, 18.158], [1.107, 5.632, 22.258], [9.548, 4.814, 17.173], [1.521, 5.951, 16.151], [6.299, 1.716, 20.216], [4.619, 8.362, 22.437], [4.618, 0.387, 22.252], [6.365, 0.356, 24.205], [4.607, 7.507, 19.858], [2.863, 5.608, 24.204], [9.868, 9.48, 22.747], [8.113, 1.643, 23.842], [1.246, 7.56, 20.003], [8.114, 6.892, 23.839], [1.2, 0.614, 20.137], [9.892, 1.594, 19.678], [2.856, 1.685, 20.049], [4.615, 1.645, 23.836], [4.614, 3.111, 22.447], [4.516, 0.648, 20.102], [6.23, 4.397, 20.549], [9.865, 8.045, 24.274], [6.183, 8.845, 16.962], [8.106, 0.437, 20.029], [6.363, 8.047, 24.261], [4.542, 5.518, 20.073], [4.615, 6.897, 23.831], [6.402, 9.66, 20.554], [6.363, 2.797, 24.271], [4.917, 1.471, 17.944], [1.111, 3.108, 22.446], [9.862, 5.603, 24.21], [8.121, 8.357, 22.449], [10.118, 8.424, 18.986], [9.86, 4.227, 22.739], [9.862, 2.795, 24.267], [6.264, 6.084, 14.49], [9.973, 4.35, 20.64], [8.156, 5.28, 20.099], [2.861, 4.228, 22.739], [9.876, 9.724, 20.634], [2.868, 8.046, 24.26], [2.868, 8.312, 19.057], [9.868, 0.354, 24.218], [6.19, 2.985, 18.587], [6.861, 6.52, 19.18], [2.862, 2.796, 24.266], [2.868, 9.479, 22.735], [8.12, 0.381, 22.261], [4.616, 5.632, 22.254], [9.591, 6.566, 19.492], [1.113, 1.643, 23.838], [2.869, 0.355, 24.203], [2.825, 6.205, 18.734], [5.991, 1.167, 15.5], [7.558, 1.197, 18.115], [4.672, 10.366, 16.713], [6.365, 4.228, 22.741], [8.111, 3.104, 22.447], [1.112, 6.894, 23.838], [1.061, 1.721, 17.561], [7.899, 9.949, 14.878], [8.112, 5.631, 22.257], [1.071, 5.549, 20.096], [4.487, 9.668, 18.626], [2.927, 9.688, 20.66], [1.11, 0.385, 22.257], [2.995, 8.393, 16.94], [6.371, 9.48, 22.736], [6.314, 8.37, 18.946], [6.873, 7.999, 15.147], [6.065, 0.124, 13.719], [2.787, 4.776, 17.34], [8.265, 4.977, 15.864], [8.11, 3.632, 18.939], [9.283, 2.28, 16.274], [1.548, 7.778, 15.854], [6.739, 4.084, 16.624], [5.236, 9.144, 14.7], [1.637, 1.774, 15.805], [2.953, 0.451, 15.84], [4.97, 4.777, 14.761], [4.139, 5.732, 16.097], [2.789, 3.265, 15.981], [4.526, 4.208, 18.459], [10.282, 3.255, 13.028], [2.84, 4.652, 20.709], [3.047, 6.826, 11.018], [1.162, 4.186, 18.486], [1.262, 9.741, 18.718], [7.902, 0.913, 16.217], [9.248, 5.924, 12.807], [0.117, 8.146, 16.993], [2.291, 2.344, 12.868]]}, "run_times": ["melt and quench of 2 cells with the learned potential PET-MAD, 64 runs (168 atoms): 2,907 to 5,144 s each on 4 vCPUs (AMD EPYC).", "r²SCAN relaxation, 128 runs (168 atoms): 144 to 926 s each on 16 vCPUs (AMD EPYC, Intel Xeon).", "HSE06 single point, 4 runs (168 atoms): 432 to 620 s each on 16 vCPUs (AMD EPYC)."]}